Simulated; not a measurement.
{"formula": "Ti5TaCo6", "space_group": "Cmmm", "property": "orbital make-up of the electronic states", "method": {"name": "r²SCAN, with Löwdin's projections of the states", "program": "our DFT code", "known_error": "In our tests on 61 crystals, our DFT code and VASP agreed within 0.05 eV on a centre and 1 point on a share nine times in ten, but another choice of orbitals often changes a share by 10 to 60% of itself, and typically moves a centre by 0.1 eV, or by 0.3 for an early metal's d and 0.7 for a metal's p."}, "notes": ["Our DFT code projects the states on free atoms' orbitals, made orthogonal by Löwdin's method, and our own script averages over energy, so counts and shares are approximate.", "A shell's centre is the mean energy of the middle 80% of its filled states, over all its element's atoms, and its marks are the means around their 10% and 90% points. Its count includes its share of the bonds, so a formally empty shell has one too.", "Energies are from the Fermi level, and states are counted down to −12 eV, or −17 for Ti 3d and Ta 5d. A shell may have gaps between its marks, so its centre is a mean and needn't be a level. Weight in a distant band can pull a mark far out, and the centre too.", "Densities of states are of both spins, and are converged to about 5%, except beside narrow peaks and in dips. Those at the Fermi level are averaged over about 0.1 eV, so beside a steep edge they take in its tail.", "The rest of the states lies in shells that aren't named, such as most elements' outer s, or in no orbital, as between the atoms. Most metals' empty p shells aren't projected on, so their neighbours' counts and shares take in part of that weight.", "These states are calculated without spin–orbit coupling, which would split Ta 5d.", "The remaining notes are on the crystal's structure and ground state.", "r²SCAN puts the magnetic metals Cr, Fe and Co too low in energy beside many of their compounds, so one that has been made can seem unstable, most of all where that element is among its competing phases.", "r²SCAN can give a metal moments that are too large, or that the real one lacks, and can choose the wrong order."], "values": {"filled_shells": {"Ti 3d": {"electrons_per_atom": 2.9, "centre_eV": -2.31, "lower_mark_eV": -4.3, "upper_mark_eV": -0.5}, "Ta 5d": {"electrons_per_atom": 4.2, "centre_eV": -2.81, "lower_mark_eV": -4.7, "upper_mark_eV": -0.5}, "Co 3d": {"electrons_per_atom": 7.8, "centre_eV": -2.68, "lower_mark_eV": -4.1, "upper_mark_eV": -1.4}}, "states_at_the_fermi_level_per_eV_per_atom": 0.67, "mean_states_per_eV_per_atom_in_ranges_from_the_fermi_level": {"−1.5 to 0 eV": 0.67, "−0.3 to 0 eV": 0.61, "0 to 0.3 eV": 0.72, "0 to 1.5 eV": 1.29}, "shares_at_the_fermi_level_percent": {"Ti 3d": 54, "Co 3d": 18, "Ta 5d": 14, "the rest": 13}, "states_at_the_fermi_level_per_eV_per_atom_of_its_element": {"Ti 3d": 0.88, "Ta 5d": 1.13, "Co 3d": 0.25}}, "structure": {"cell": {"a": 4.244, "b": 12.728, "c": 6.008}, "sites": [["Ti", "2a", 0, 0, 0], ["Ti", "4i", 0, 0.3331, 0], ["Ti", "4j", 0, 0.3324, 0.5], ["Ta", "2d", 0, 0, 0.5], ["Co", "4l", 0, 0.5, 0.2464], ["Co", "8n", 0, 0.1675, 0.248]], "relaxed_in": "r²SCAN", "starting_structure": "a calculated one from the Alexandria database"}, "ground_state": {"method": "r²SCAN", "program": "our DFT code", "energy_above_hull_meV_per_atom": 9, "magnetic_order": "ferromagnetic"}, "notes_on_the_results": {"notes": ["Within 1.5 eV of the Fermi level the density of states, per eV and atom and averaged over about 0.1 eV, is highest (2.80) at +1.20 eV. Within 1.5 eV of the Fermi level it is lowest (0.44) at −0.80 eV."]}, "run_times": {"this_property": ["Our DFT code, r²SCAN single point with density of states (12 atoms, 486 k-points, 2,816-point k-mesh for the density of states, spin-polarised): 1.9 min on 16 vCPUs (AMD EPYC)."]}}